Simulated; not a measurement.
{"formula": "AlMo4S8", "space_group": "R3m", "property": "effective masses", "method": {"name": "r²SCAN without spin–orbit coupling or phonons, as the bare bands' conductivity masses, averaged over each edge's carriers at 300 K", "program": "The DFT code and BoltzTraP2 26.3.1", "known_error": "We have no test on magnets or on bands as narrow as its electrons' and holes', whose masses depend strongly on the functional, and whose real carriers often hop as small polarons."}, "notes": ["A carrier's mass is the harmonic mean over directions.", "The distance to the next band is the least at one k-point, among the states within 0.1 eV of the edge.", "A density-of-states mass is that of one band with both spins which would hold as many carriers.", "The moments are held in their order, which a real crystal may have lost at 300 K. Another order, even of nearly the same energy, can halve or double a heavy mass.", "Coordinates of k are in the reciprocal axes of the conventional cell.", "The remaining notes are on the crystal's structure and ground state.", "r²SCAN can choose the wrong magnetic order, or give one to a crystal that really has none."], "caution": "Some of these results are doubtful; see the notes after them.", "values": {"electron_mass_mₑ": 11, "electron_masses_by_direction_mₑ": {"in the ab plane": 13, "along c": 8.0}, "electron_density_of_states_mass_mₑ": 3.9, "effective_density_of_conduction_states_at_300_K_per_cm3": 2e+20, "conduction_bottom_at": "Γ", "distance_to_the_next_conduction_band_of_its_spin_eV": 1.21, "distance_to_the_conduction_bottom_of_the_other_spin_eV": 1.05, "hole_mass_mₑ": 4.7, "hole_masses_by_direction_mₑ": {"in the ab plane": 4.6, "along c": 4.8}, "hole_density_of_states_mass_mₑ": 5.1, "effective_density_of_valence_states_at_300_K_per_cm3": 2.9e+20, "valence_top_at": "zone-boundary point k = (0, 0.5, 1)", "distance_to_the_next_valence_band_of_its_spin_eV": 0.03, "distance_to_the_valence_top_of_the_other_spin_eV": 0.09}, "structure": {"cell": {"a": 6.96, "c": 16.756}, "sites": [["Al", "3a", 0, 0, 0], ["Mo", "3a", 0, 0, 0.403], ["Mo", "9b", 0.1959, 0.8041, 0.2011], ["S", "3a", 0, 0, 0.1354], ["S", "3a", 0, 0, 0.6322], ["S", "9b", 0.179, 0.821, 0.9575], ["S", "9b", 0.1793, 0.8207, 0.4582]], "relaxed_in": "r²SCAN", "starting_structure": "a measured one from the Crystallography Open Database"}, "ground_state": {"method": "r²SCAN", "program": "dft", "energy_above_hull_meV_per_atom": 0, "magnetic_order": "ferromagnetic", "kind_of_order_is_decided_in_this_method": false}, "notes_on_the_results": {"notes": ["The gap of these bands, 0.32 eV, is well under HSE06's, 1.00, but HSE06 can overstate the gaps of such compounds, so either may be the nearer.", "The real crystal may be a metal, without these band edges.", "The remaining notes are on the crystal's structure and ground state.", "The magnetic order is undecided, since the lowest states are too close to rank with confidence.", "The gap depends on the order: in r²SCAN and on the same k-points, another state, with opposed spins and no net moment, has a gap that is 0.11 eV wider.", "In r²SCAN, a gap as narrow as this crystal's is often half the real one, or less."]}, "run_times": {"this_property": ["r²SCAN single point with band energies, 5 runs (13 atoms, 6×6×6 k-mesh, spin-polarised): from 19 s (bands at 32 k-points) to 44 s (bands at 320 k-points) on 16 vCPUs, summing to 2.3 min.", "BoltzTraP2, band interpolation and Boltzmann transport (13 atoms, 6 bands, 228 irreducible k-points): 5 s on 4 vCPUs (AMD EPYC).", "Together these used 37 vCPU-minutes."]}}